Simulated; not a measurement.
{"formula": "Rb4V6O12(TeO6)(TeO3)2", "space_group": "R-3c", "property": "electric field gradients and quadrupole couplings", "method": {"name": "r²SCAN", "program": "dft", "known_error": "In our tests on 74 crystals, 83 quadrupole couplings of various elements lay typically 10% from the measured ones, and within 25% four times in five, though small ones can be far off."}, "notes": ["The gradients are for atoms at rest. Vzz is the tensor's principal value of largest size. A coupling is the size of eQVzz/h, for the isotope's tabulated quadrupole moment Q (Stone, IAEA, INDC(NDS)-0833, 2021). A site's number counts its element's sites in the structure's order.", "Spin–orbit coupling is left out, which can move the gradients at and beside Te. In our tests it moved some heavy elements' by next to nothing, and Bi's in Bi₂Se₃ by over half.", "The remaining notes are on the crystal's structure and ground state.", "In a chromate or an alkali metal's vanadate, the gap in r²SCAN can be too wide, as four were by 15 to 23% in our tests."], "caution": "Some of these results are doubtful; see the notes after them.", "values": {"sites": {"Rb1": {"Vzz_1e21_V_per_m2": -2.47, "asymmetry": 0.0, "isotope": "87Rb", "quadrupole_coupling_size_MHz": 7.99, "highest_NQR_line_MHz": 3.99}, "Rb2": {"Vzz_1e21_V_per_m2": -3.25, "asymmetry": 0.92, "isotope": "87Rb", "quadrupole_coupling_size_MHz": 10.5, "highest_NQR_line_MHz": 5.94}, "V": {"Vzz_1e21_V_per_m2": -3.66, "asymmetry": 0.85, "Vzz_axis": "at 41° to its shortest bond (to O)", "isotope": "51V", "quadrupole_coupling_size_MHz": 4.6, "highest_NQR_line_MHz": 0.91}, "Te1": {"Vzz_1e21_V_per_m2": -1.78, "asymmetry": 0.0}, "Te2": {"Vzz_1e21_V_per_m2": -41.3, "asymmetry": 0.0}, "O1": {"Vzz_1e21_V_per_m2": 9.72, "asymmetry": 0.35, "isotope": "17O", "quadrupole_coupling_size_MHz": 6.02, "highest_NQR_line_MHz": 1.76}, "O2": {"Vzz_1e21_V_per_m2": -4.49, "asymmetry": 0.7, "isotope": "17O", "quadrupole_coupling_size_MHz": 2.78, "highest_NQR_line_MHz": 0.773}, "O3": {"Vzz_1e21_V_per_m2": -3.19, "asymmetry": 0.77, "isotope": "17O", "quadrupole_coupling_size_MHz": 1.97, "highest_NQR_line_MHz": 0.543}, "O4": {"Vzz_1e21_V_per_m2": 11.0, "asymmetry": 0.32, "isotope": "17O", "quadrupole_coupling_size_MHz": 6.8, "highest_NQR_line_MHz": 2.0}}}, "structure": {"cell": {"a": 9.734, "c": 44.521}, "sites": [["Rb", "6b", 0, 0, 0], ["Rb", "18e", 0.4049, 0, 0.25], ["V", "36f", 0.0242, 0.299, 0.7957], ["Te", "6a", 0, 0, 0.25], ["Te", "12c", 0, 0, 0.1508], ["O", "36f", 0.0098, 0.1636, 0.3749], ["O", "36f", 0.0158, 0.2507, 0.6693], ["O", "36f", 0.0493, 0.2475, 0.4476], ["O", "36f", 0.0902, 0.1836, 0.2753]], "relaxed_in": "r²SCAN", "starting_structure": "a measured one from the Crystallography Open Database"}, "ground_state": {"method": "r²SCAN", "program": "dft", "energy_above_hull_meV_per_atom": 0, "magnetic_order": "none"}, "notes_on_the_results": {"notes": ["By Löwdin's projections, V's d orbitals hold 3.28 electrons, and dxy + dx²−y² − (dxz + dyz)/2 − dz² is −0.21, with z along the axis of Vzz. These counts move charge from anions to cations, so they compare only between sites with like neighbours, and to about 0.03 electron. A positive imbalance makes Vzz more positive, but uneven p orbitals, which aren't counted, often outweigh it.", "Where the asymmetry is near 1, Vzz's sign and axis say little."]}, "run_times": {"this_property": ["r²SCAN single point with electric field gradients (74 atoms, 32 k-points): 24 s on 16 vCPUs (AMD EPYC).", "r²SCAN single point (74 atoms, 32 k-points): 44 s on 16 vCPUs (Intel Xeon).", "Together these used 18 vCPU-minutes."]}}